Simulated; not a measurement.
{"formula": "Hf2PbC", "space_group": "P6_3/mmc", "property": "relaxed structure and formation energy", "method": {"name": "r²SCAN", "program": "dft", "known_error": "On alloys and other crystals with few anions or none in our tests, it missed measured formation enthalpies by 0.05 eV per atom and volumes by 1.5% on average. Its competing phases and elements may have used any of our builds. Put on one zero, their energies agreed within 0.13 meV per atom in nine of ten, but about one magnetic run in fifty ended in another state."}, "notes": ["A learned potential took the relaxation's first steps, and DFT finished it. No distortion of lower symmetry was looked for, except any that an order of spins or orbitals brings, so the crystal may be unstable against one.", "The values with spin–orbit coupling rest on a further run, with no atom moved. All the others leave it out.", "The hull is built from a list of measured and predicted phases of these elements, in the same method. Most of those were relaxed by a learned potential and then loosely by DFT, which in a few left the potential's cell as it was.", "In our tests the cohesive energies of 22 transition metals missed by 0.4 eV per atom on average, and a compound carries its elements' errors in proportion.", "Without spin–orbit coupling, which lowers free atoms of Tl, Pb, Bi and Po, the cohesive energy is too high.", "The states at the Fermi level are averaged over about 0.1 eV.", "The formation energy is relative to hcp Hf, fcc Pb and graphite.", "Our list of phases has no other structure of this formula, so none was compared."], "structure": {"cell": {"a": 3.368, "c": 14.623}, "sites": [["Hf", "4f", "1/3", "2/3", 0.5816], ["Pb", "2c", "1/3", "2/3", 0.25], ["C", "2a", 0, 0, 0]], "relaxed_in": "r²SCAN", "before_relaxation": {"source": "a calculated one from the Materials Project", "space_group": "P6_3/mmc", "cell": {"a": 3.366, "c": 14.57}, "sites": [["Hf", "4f", "1/3", "2/3", 0.5816], ["Pb", "2c", "1/3", "2/3", 0.25], ["C", "2a", 0, 0, 0]]}}, "values": {"formation_energy_eV_per_atom": -0.725, "energy_above_hull_meV_per_atom": 0, "cohesive_energy_eV_per_atom": 6.51, "band_gap_eV": 0.0, "states_at_fermi_level_per_eV_per_atom": 0.36, "unenhanced_sommerfeld_coefficient_mJ_per_K2_per_mol_of_atoms": 0.85, "density_g_per_cm3": 13.32, "volume_Å3_per_atom": 17.95, "magnetic_order": "none", "formation_energy_with_spin_orbit_eV_per_atom": -0.731, "band_gap_with_spin_orbit_eV": 0.0, "states_at_fermi_level_with_spin_orbit_per_eV_per_atom": 0.36, "dimensions_of_bonding": 3, "is_polar": false, "nearest_neighbours_Å": {"Hf–C": 2.28, "Hf–Pb": 3.14}, "neighbours": {"Hf": "3 C at 2.28 Å, 9 Hf (3 at 3.08 and 6 at 3.37 Å) and 3 Pb at 3.14 Å", "Pb": "6 Hf at 3.14 Å and 6 Pb at 3.37 Å [anticuboctahedron]", "C": "6 Hf at 2.28 Å [CHf₆ octahedron, angles 85 to 95°]"}, "lowest_mixture_of_other_formulas": [{"formula": "Hf3PbC2", "space_group": "P6_3/mmc", "share_of_atoms": 0.75, "formation_energy_eV_per_atom": -0.876, "structure_is_from": "OQMD"}, {"formula": "Hf5Pb4", "space_group": "P6_3/mcm", "share_of_atoms": 0.225, "formation_energy_eV_per_atom": -0.127, "structure_is_by_analogy": true}, {"formula": "Pb", "share_of_atoms": 0.025}], "energy_above_that_mixture_meV_per_atom": -40}, "notes_on_the_results": {"notes": ["Through its 3 C, Hf shares edges with 3 Hf, and corners with 9 Hf (Hf–C–Hf 95 to 180°). That count leaves out Pb.", "The relaxed crystal is itself among the listed phases, one from the Materials Project, and the Materials Project or the COD lists a sample in its space group.", "No lower state came from starting with parallel spins."]}, "run_times": {"relaxation_and_ground_state": ["r²SCAN single point, 5 runs (8 atoms): from 9 s (363 k-points, light settings) to 22 s (900 k-points) on 4 vCPUs (AMD EPYC), summing to 75 s.", "r²SCAN relaxation (8 atoms, 363 k-points, 5 steps): 15 s on 4 vCPUs (AMD EPYC).", "r²SCAN relaxation (8 atoms, 900 k-points, 6 steps): 11 s on 16 vCPUs (AMD EPYC).", "r²SCAN single point with band energies (8 atoms, 432 k-points, bands at 148 k-points): 28 s on 4 vCPUs (AMD EPYC).", "r²SCAN single point with density of states (8 atoms, 162 k-points, 1,296-point k-mesh for the density of states): 16 s on 4 vCPUs (AMD EPYC).", "r²SCAN+SOC single point with density of states (8 atoms, 162 k-points, 1,296-point k-mesh for the density of states): 19 s on 16 vCPUs (AMD EPYC).", "Together these used 17 vCPU-minutes."]}}